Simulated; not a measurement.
{"material": "amorphous SiO₂/largely crystalline HfO₂ with an oxide layer of 75% Pr and 25% Gd", "family": "dipole layers between amorphous silica and largely crystalline hafnia", "design": {"dopant": "Pr", "codopant": "Gd", "share": 25}, "added_cations_1e14_per_cm2": {"Gd": 1.81, "Pr": 5.44}, "method": "Learned potentials made this structure. NEP89 quenched the two films, and PET-MAD relaxed them, and then, with every mass set to 25 u, melted the middle of the stack at 5000 K, held it at 3200 K for 4.5 ps, cooled it to 1400 K in 9 ps and then to 100 K, and relaxed it. r²SCAN in VASP at 420 eV (PAW, Γ point, dipole correction) then relaxed it for up to 12 steps, towards 0.12 eV/Å. Atoms tagged 0 stayed where the potentials put them, and those tagged 2 moved as one body. A threshold shift is the vacuum step of a blank, which is the same stack with a layer of HfO₂, less this stack's. The learned potential is poor for open 4f shells, so it melted Y in place of Gd, and only the DFT relaxation tells the two apart. There Gd is trivalent, with its 4f electrons held in the core, so their levels are left out of the gap. The learned potential is poor for open 4f shells, so it melted La in place of Pr, and only the DFT relaxation tells the two apart. There Pr is trivalent, with its 4f electrons held in the core, so their levels are left out of the gap. Our DFT code has no PAW file of Eu, Gd or Yb with 4f in the core, so VASP calculated these cells. The undoped ones are our DFT code's.", "check_against_measurements": "This method missed its check: for six elements, differences between mean shifts were 0.32 V off, where 0.25 was allowed and predicting no change gives 0.44. That supports a large change's direction, and not its size. The other quantities are unchecked. Measured with Gd alone, in other stacks: about −0.35 V from a cap of unknown dose, though +0.11 V without the gate's silicon overlayer (Caraveo-Frescas et al., Applied Physics Letters, 2012). No measured shift was compared for Pr.", "limits": "There is no silicon channel, gate metal or fixed charge, and the layer was put at the interface by hand. The potentials have no explicit long-range electrostatics. PET-MAD's energies favour large dipoles more than r²SCAN's do, so it probably exaggerates differences between layers. The slab's free faces can set its gap. The melt's height is fixed by an assumed volume for each oxide, which the added thickness mostly repeats.", "note": "This is one small glass. Its step scatters from glass to glass by 0.6 to 1.2 V, depending on the layer, so only the mean of many is a prediction. A state's shares are of its weight inside VASP's PAW spheres, and another division would give other shares.", "caution": "Some of these results are doubtful; see the notes after them.", "zero_of_the_shifts": "The blank only adds HfO₂ to HfO₂, which should shift nothing, yet its vacuum step lies 0.26 ± 0.05 V from that of the stack with no layer, for an unknown cause. So the zero of these shifts is unsure by about that much, and those from the blank were mostly more negative than the measured ones.", "threshold_shift_of_all_cells_V": {"mean": -0.551, "standard_error": 0.065, "cells": 128, "mean_from_the_stack_with_no_layer": -0.287}, "r2SCAN": {"vacuum_step_hafnia_less_silica_eV": -2.139, "slab_gap_eV": 3.695, "highest_filled_state_shares": {"Si": 0.01, "O": 0.96, "Hf": 0.0, "Gd": 0.0, "Pr": 0.03}, "lowest_empty_state_shares": {"Si": 0.0, "O": 0.19, "Hf": 0.76, "Gd": 0.0, "Pr": 0.05}, "threshold_shift_V": -0.166, "largest_force_left_eV_per_angstrom": 0.191, "dopants": {"Gd": {"effective_coordination_number": 5.99, "oxygen_bond_angstrom": 2.321, "share_of_its_oxygens_on_Si": 0.54, "share_of_its_oxygens_on_Hf": 0.69}, "Pr": {"effective_coordination_number": 5.62, "oxygen_bond_angstrom": 2.422, "share_of_its_oxygens_on_Si": 0.63, "share_of_its_oxygens_on_Hf": 0.44}}, "Si_O_Si_bridges": 38, "oxygens_on_one_Si": 20, "O_O_bonds": 0}, "structure_from_the_learned_potentials": {"cell_angstrom": [10.5, 10.5, 30.0], "elements": "Si O Si Si Si O O Si O O Si O O O O O Si O Si O O O O Si O Si Si O O O O Si O O O Si Si Si O O O Si Si Si Si O Si O O O O O O Si O O Si O O O O O O O O O Si O O Si O O Hf Hf O O O O Hf O Hf O O O O O O O Hf O O O O Hf Hf O O O Hf Hf O O Hf Hf O O O Hf O O O O O O O Hf Hf O Hf O O O O O O O O Hf O Hf O Hf Hf O O Hf O Hf O Hf O Hf Hf O Gd Pr Pr O Pr Pr O Pr Gd O O O O O O O O Pr O O", "tags": "00010100000110000111010101100011010000111011011010101100001101001110101121222121112211121121222212212221221122112221221111221112121121122122111111111111111111111111", "positions_angstrom": [[4.517, 4.554, 6.467], [3.075, 4.313, 7.16], [4.161, 9.939, 6.484], [10.131, 9.382, 12.543], [8.043, 7.101, 6.55], [7.012, 0.106, 10.701], [4.951, 3.144, 5.811], [3.866, 0.668, 8.965], [1.1, 3.578, 8.827], [8.564, 9.489, 8.916], [5.426, 1.963, 6.828], [1.619, 1.501, 15.132], [9.943, 3.41, 10.804], [9.339, 2.092, 8.555], [1.422, 2.11, 6.72], [8.844, 5.83, 5.953], [1.598, 0.598, 7.301], [8.817, 9.506, 13.53], [7.351, 4.052, 13.334], [9.633, 10.121, 11.177], [9.036, 8.365, 6.612], [5.591, 6.655, 12.388], [6.899, 2.22, 7.393], [1.425, 7.055, 17.178], [2.257, 0.732, 8.779], [5.318, 5.36, 11.442], [8.252, 9.519, 10.487], [7.51, 6.721, 8.047], [4.508, 1.939, 8.182], [8.569, 0.456, 6.659], [4.802, 5.606, 15.921], [5.019, 8.108, 12.854], [5.689, 4.797, 7.574], [6.36, 4.232, 12.022], [2.621, 10.382, 6.265], [6.006, 6.187, 8.346], [9.541, 4.578, 6.669], [8.461, 1.982, 7.174], [5.556, 0.687, 12.859], [5.652, 5.827, 9.918], [7.8, 8.134, 11.118], [9.264, 9.726, 7.448], [2.71, 4.114, 12.735], [5.554, 0.053, 11.381], [1.624, 3.633, 7.274], [3.77, 4.92, 11.758], [10.248, 3.844, 12.338], [5.227, 0.574, 6.013], [10.307, 7.756, 12.344], [0.638, 4.596, 6.41], [2.812, 4.729, 14.302], [5.017, 7.252, 7.626], [1.065, 9.791, 13.157], [0.142, 2.108, 14.996], [9.304, 4.631, 8.302], [4.519, 5.859, 5.476], [5.155, 7.275, 5.999], [0.322, 10.137, 7.493], [7.969, 5.151, 17.171], [2.823, 2.559, 12.64], [6.736, 7.377, 5.615], [8.892, 7.824, 18.707], [4.384, 8.617, 5.578], [4.37, 9.854, 8.124], [3.606, 8.012, 13.605], [4.619, 3.128, 15.551], [3.658, 4.452, 15.71], [8.979, 3.137, 6.152], [9.369, 10.493, 18.184], [10.008, 3.449, 9.188], [1.154, 4.734, 12.387], [9.757, 6.646, 14.86], [3.703, 2.925, 23.004], [0.35, 3.983, 18.403], [8.947, 1.514, 22.518], [3.706, 1.552, 24.478], [1.956, 4.043, 22.701], [7.312, 2.749, 20.695], [0.205, 2.928, 22.999], [7.282, 2.71, 14.211], [7.519, 9.267, 18.096], [2.833, 4.161, 17.087], [5.452, 1.514, 22.518], [3.701, 6.812, 24.449], [3.529, 2.638, 20.822], [0.287, 7.602, 20.727], [1.743, 2.524, 18.691], [1.958, 9.299, 22.69], [5.516, 7.12, 20.259], [7.007, 5.688, 20.101], [7.204, 4.373, 24.522], [5.572, 4.375, 18.227], [3.7, 4.37, 24.524], [0.207, 8.183, 22.97], [5.452, 5.521, 24.088], [8.952, 4.04, 22.707], [7.23, 0.106, 16.567], [3.71, 9.609, 24.508], [8.957, 0.258, 24.096], [2.262, 6.596, 20.414], [5.452, 4.04, 22.712], [0.206, 4.373, 24.516], [7.207, 8.179, 22.974], [3.723, 3.849, 19.03], [0.203, 6.812, 24.442], [5.449, 6.768, 22.496], [1.757, 4.862, 19.601], [8.82, 6.718, 20.396], [5.461, 9.297, 22.693], [1.956, 6.772, 22.492], [0.082, 0.152, 20.61], [7.014, 5.198, 14.44], [7.201, 1.555, 24.479], [0.208, 9.61, 24.508], [0.206, 1.554, 24.469], [7.478, 4.018, 19.017], [3.708, 8.18, 22.971], [7.201, 6.813, 24.45], [6.365, 4.163, 16.134], [3.742, 8.041, 20.875], [3.922, 10.129, 15.636], [9.393, 5.008, 19.508], [8.948, 6.769, 22.492], [7.21, 9.61, 24.513], [7.355, 0.165, 19.721], [5.704, 8.414, 18.644], [0.134, 2.697, 20.899], [1.955, 5.521, 24.08], [0.452, 5.725, 17.3], [7.201, 2.926, 23.005], [9.214, 2.607, 18.757], [8.958, 1.341, 20.381], [8.954, 5.52, 24.082], [0.291, 8.197, 16.937], [4.096, 5.618, 20.093], [5.459, 0.258, 24.097], [1.96, 1.516, 22.516], [8.743, 1.499, 17.021], [8.956, 9.298, 22.69], [1.959, 0.258, 24.094], [6.115, 8.616, 13.962], [1.712, 1.47, 20.424], [9.063, 6.782, 16.684], [7.246, 8.048, 20.913], [0.502, 9.195, 19.03], [5.219, 0.72, 20.265], [8.102, 7.194, 13.184], [2.097, 7.494, 18.605], [1.391, 7.085, 13.844], [3.073, 1.222, 17.012], [7.177, 2.696, 17.27], [4.808, 8.047, 16.026], [7.273, 0.33, 14.292], [10.459, 2.739, 13.496], [7.467, 7.95, 16.473], [2.506, 7.052, 16.015], [2.365, 10.499, 19.177], [10.337, 2.944, 16.42], [9.388, 1.065, 15.147], [4.36, 0.735, 10.491], [4.55, 1.984, 18.562], [3.042, 0.436, 13.486], [8.844, 4.578, 12.76], [4.919, 9.046, 11.548]]}, "structure_after_r2SCAN": {"cell_angstrom": [10.5, 10.5, 30.0], "elements": "Si O Si Si Si O O Si O O Si O O O O O Si O Si O O O O Si O Si Si O O O O Si O O O Si Si Si O O O Si Si Si Si O Si O O O O O O Si O O Si O O O O O O O O O Si O O Si O O Hf Hf O O O O Hf O Hf O O O O O O O Hf O O O O Hf Hf O O O Hf Hf O O Hf Hf O O O Hf O O O O O O O Hf Hf O Hf O O O O O O O O Hf O Hf O Hf Hf O O Hf O Hf O Hf O Hf Hf O Gd Pr Pr O Pr Pr O Pr Gd O O O O O O O O Pr O O", "tags": "00010100000110000111010101100011010000111011011010101100001101001110101121222121112211121121222212212221221122112221221111221112121121122122111111111111111111111111", "positions_angstrom": [[4.517, 4.554, 6.467], [3.075, 4.313, 7.16], [4.161, 9.939, 6.484], [10.14, 9.507, 12.478], [8.043, 7.101, 6.55], [7.006, 0.285, 10.648], [4.951, 3.144, 5.811], [3.866, 0.668, 8.965], [1.1, 3.578, 8.827], [8.564, 9.489, 8.916], [5.426, 1.963, 6.828], [1.651, 1.8, 15.115], [9.948, 3.447, 10.795], [9.339, 2.092, 8.555], [1.422, 2.11, 6.72], [8.844, 5.83, 5.953], [1.598, 0.598, 7.301], [8.879, 9.622, 13.523], [7.411, 4.13, 13.167], [9.612, 10.29, 11.147], [9.036, 8.365, 6.612], [5.57, 6.745, 12.417], [6.899, 2.22, 7.393], [1.423, 7.522, 17.035], [2.257, 0.732, 8.779], [5.31, 5.488, 11.416], [8.234, 9.673, 10.467], [7.51, 6.721, 8.047], [4.508, 1.939, 8.182], [8.569, 0.456, 6.659], [4.795, 6.094, 15.701], [5.059, 8.247, 12.795], [5.689, 4.797, 7.574], [6.346, 4.348, 11.935], [2.621, 10.382, 6.265], [6.006, 6.187, 8.346], [9.541, 4.578, 6.669], [8.461, 1.982, 7.174], [5.47, 0.715, 12.837], [5.65, 5.936, 9.907], [7.756, 8.32, 11.141], [9.264, 9.726, 7.448], [2.686, 4.331, 12.641], [5.555, 0.131, 11.342], [1.624, 3.633, 7.274], [3.745, 5.092, 11.652], [10.259, 4.043, 12.263], [5.227, 0.574, 6.013], [10.291, 7.89, 12.216], [0.638, 4.596, 6.41], [2.798, 5.067, 14.168], [5.017, 7.252, 7.626], [1.096, 9.876, 13.084], [0.171, 2.403, 14.965], [9.304, 4.631, 8.302], [4.519, 5.859, 5.476], [5.155, 7.275, 5.999], [0.322, 10.137, 7.493], [7.956, 5.72, 17.092], [2.813, 2.777, 12.646], [6.736, 7.377, 5.615], [8.917, 8.36, 18.583], [4.384, 8.617, 5.578], [4.37, 9.854, 8.124], [3.625, 8.345, 13.51], [4.666, 3.586, 15.498], [3.679, 4.902, 15.56], [8.979, 3.137, 6.152], [9.307, 11.041, 18.17], [10.008, 3.449, 9.188], [1.15, 4.955, 12.263], [9.796, 6.998, 14.803], [3.704, 3.452, 22.809], [0.348, 4.455, 18.296], [8.947, 2.041, 22.324], [3.706, 2.08, 24.283], [1.957, 4.57, 22.507], [7.369, 3.3, 20.566], [0.205, 3.455, 22.804], [7.485, 2.662, 13.746], [7.497, 9.763, 18.034], [2.879, 4.666, 16.961], [5.452, 2.041, 22.323], [3.702, 7.339, 24.254], [3.512, 3.167, 20.663], [0.298, 8.135, 20.568], [1.74, 2.992, 18.484], [1.959, 9.826, 22.495], [5.519, 7.595, 20.101], [7.037, 6.2, 20.002], [7.204, 4.9, 24.328], [5.584, 4.998, 18.148], [3.701, 4.897, 24.329], [0.207, 8.71, 22.775], [5.452, 6.048, 23.893], [8.953, 4.567, 22.512], [7.19, 0.593, 16.542], [3.71, 10.136, 24.313], [8.957, 0.785, 23.901], [2.276, 7.088, 20.247], [5.452, 4.568, 22.517], [0.206, 4.9, 24.322], [7.207, 8.706, 22.779], [3.741, 4.38, 18.894], [0.204, 7.34, 24.247], [5.45, 7.295, 22.301], [1.777, 5.35, 19.446], [8.83, 7.24, 20.232], [5.462, 9.824, 22.498], [1.956, 7.299, 22.297], [0.112, 0.718, 20.452], [7.097, 5.229, 14.336], [7.202, 2.082, 24.284], [0.208, 10.137, 24.313], [0.206, 2.081, 24.274], [7.515, 4.55, 18.926], [3.708, 8.707, 22.777], [7.202, 7.34, 24.256], [6.347, 4.754, 16.148], [3.751, 8.549, 20.7], [3.944, 10.551, 15.564], [9.4, 5.527, 19.386], [8.948, 7.296, 22.298], [7.211, 10.137, 24.318], [7.264, 0.695, 19.632], [5.67, 8.88, 18.485], [0.138, 3.26, 20.699], [1.956, 6.048, 23.886], [0.445, 6.206, 17.226], [7.202, 3.454, 22.81], [9.178, 3.126, 18.611], [8.924, 1.828, 20.194], [8.954, 6.048, 23.888], [0.294, 8.68, 16.814], [4.087, 6.118, 19.987], [5.459, 0.786, 23.902], [1.96, 2.043, 22.322], [8.689, 1.98, 16.906], [8.957, 9.825, 22.496], [1.96, 0.786, 23.899], [6.156, 8.716, 13.922], [1.712, 2.026, 20.25], [9.088, 7.316, 16.576], [7.238, 8.568, 20.726], [0.564, 9.73, 18.885], [5.068, 1.152, 20.115], [8.127, 7.312, 13.115], [2.128, 7.975, 18.447], [1.444, 7.304, 13.668], [3.232, 1.779, 16.851], [7.173, 3.248, 17.124], [4.817, 8.487, 15.946], [7.323, 0.483, 14.224], [10.497, 3.004, 13.465], [7.488, 8.478, 16.376], [2.489, 7.479, 15.863], [2.548, 11.05, 19.126], [10.318, 3.352, 16.296], [9.457, 1.324, 15.166], [4.308, 0.774, 10.501], [4.641, 2.577, 18.457], [3.018, 0.629, 13.442], [8.863, 4.823, 12.615], [5.06, 9.075, 11.414]]}, "notes_on_the_results": {"known_limit": "Where our DFT code holds a lanthanide's 4f shell in the core, it uses pslibrary's PAW files with an added f projector. That projector was set by agreement with VASP, so a repeat in VASP isn't wholly independent. "}, "run_times": ["melt and quench of 2 cells with the learned potential PET-MAD, 64 runs (164 atoms): 1,934 to 5,823 s each on 4 vCPUs (AMD EPYC, Intel Xeon).", "r²SCAN relaxation in VASP, 128 runs (164 atoms): 898 to 4,539 s each on 16 vCPUs (AMD EPYC, Intel Xeon).", "HSE06 single point in VASP, 4 runs (164 atoms): 1,324 to 2,390 s each on 16 vCPUs (AMD EPYC, Intel Xeon)."]}